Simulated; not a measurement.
{"formula": "Tl4CdI6", "space_group": "P4/mnc", "property": "the gap and the moments in HISS, a hybrid with two range separations", "method": {"name": "a middle-range hybrid, starting from the crystal as relaxed in r²SCAN+rVV10", "program": "dft", "run_in": "HISS", "in_general": "HISS has exact exchange only at middle range (Lucero et al., 2012). Spin–orbit coupling and zero-point motion are left out. Allowing for those, in our tests it usually beat HSE06 in main-group semiconductors above 1.5 eV (tetrahedral ones mostly within 0.3), copper and silver halides, and wide-gap ionic crystals, though there it stays too narrow. Narrower gaps were too wide, and transition-metal oxides' by up to 3 eV. The DFT code gives the levels and the moments, and our own scripts find the band edges among them.", "caveats": ["Spin–orbit coupling, which is left out, may narrow this gap. In our tests on 202 insulators with thallium, pooled over methods from PBE and r²SCAN to hybrids and G₀W₀, it took 0.15 eV off the gap in the median, and up to 1.0.", "The authors of HISS fitted its three parameters partly to the band gaps of a small set of solids, and this crystal may have been among them."]}, "notes": ["The DFT code calculated the crystal as relaxed in r²SCAN+rVV10, with no atom moved, in HISS, which has exact exchange only at middle range, on PBE: at most 36%, where two electrons are 0.8 Å apart, and none where they meet or are far apart."], "values": {"band_gap_by_HISS_in_eV": 2.77, "excess_of_the_least_direct_gap_over_the_band_gap_by_HISS_in_eV": 0}, "structure": {"cell": {"a": 9.102, "c": 9.706}, "sites": [["Tl", "8g", 0.1457, 0.6457, 0.25], ["Cd", "2a", 0, 0, 0], ["I", "4e", 0, 0, 0.2933], ["I", "8h", 0.1417, 0.3122, 0]], "relaxed_in": "r²SCAN+rVV10", "starting_structure": "a measured one from the Crystallography Open Database"}, "notes_on_the_results": {"notes": ["Band gap (HISS): 2.77 eV, direct, at Γ. Spin–orbit coupling, which is left out, may narrow this gap. In our tests on 202 insulators with thallium, pooled over methods from PBE and r²SCAN to hybrids and G₀W₀, it took 0.15 eV off the gap in the median, and up to 1.0. r²SCAN+rVV10's own gap is 2.32 eV, and direct."]}, "run_times": {"this_calculation": ["HISS single point with band energies (22 atoms, 3×3×3 k-mesh, bands at 5 k-points): 4.3 min on 32 vCPUs (AMD EPYC)."]}}